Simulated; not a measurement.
{"formula": "YFeRhSi2", "space_group": "I-4m2", "property": "orbital make-up of the electronic states", "method": {"name": "r²SCAN, with Löwdin's projections of the states", "program": "our DFT code", "known_error": "In our tests on 61 crystals, our DFT code and VASP agreed within 0.05 eV on a centre and 1 point on a share nine times in ten, but another choice of orbitals often changes a share by 10 to 60% of itself, and typically moves a centre by 0.1 eV, or by 0.3 for an early metal's d and 0.7 for a metal's p."}, "notes": ["Our DFT code projects the states on free atoms' orbitals, made orthogonal by Löwdin's method, and our own script averages over energy, so counts and shares are approximate.", "A shell's centre is the mean energy of the middle 80% of its filled states, over all its element's atoms, and its marks are the means around their 10% and 90% points. Its count includes its share of the bonds, so a formally empty shell has one too.", "Energies are from the Fermi level, and states are counted down to −12 eV, or −17 for Y 4d and Si 3p. A shell may have gaps between its marks, so its centre is a mean and needn't be a level. Weight in a distant band can pull a mark far out, and the centre too.", "Densities of states are of both spins, and are converged to about 5%, except beside narrow peaks and in dips. Those at the Fermi level are averaged over about 0.1 eV, so beside a steep edge they take in its tail.", "The rest of the states lies in shells that aren't named, such as most elements' outer s, or in no orbital, as between the atoms. Most metals' empty p shells aren't projected on, so their neighbours' counts and shares take in part of that weight.", "The d shell of Y is wide enough to take in part of the neighbours' states, so its weight in the filled states and at the Fermi level can be too high.", "The remaining notes are on the crystal's structure and ground state.", "r²SCAN puts the magnetic metals Cr, Fe and Co too low in energy beside many of their compounds, so one that has been made can seem unstable, most of all where that element is among its competing phases.", "r²SCAN can give a metal moments that are too large, or that the real one lacks, and can choose the wrong order."], "structure": {"cell": {"a": 4.016, "c": 9.769}, "sites": [["Y", "2a", 0, 0, 0], ["Fe", "2c", 0, 0.5, 0.25], ["Rh", "2d", 0, 0.5, 0.75], ["Si", "4e", 0, 0, 0.373]], "relaxed_in": "r²SCAN", "starting_structure": "a calculated one, made by putting other elements into a structure from the Materials Project or the Crystallography Open Database and relaxing it with the learned potential PET-OMat"}, "values": {"filled_shells": {"Y 4d": {"electrons_per_atom": 2.1, "centre_eV": -2.83, "lower_mark_eV": -7.9, "upper_mark_eV": -0.4}, "Fe 3d": {"electrons_per_atom": 7.0, "centre_eV": -1.9, "lower_mark_eV": -3.9, "upper_mark_eV": -0.5}, "Rh 4d": {"electrons_per_atom": 8.4, "centre_eV": -3.46, "lower_mark_eV": -5.5, "upper_mark_eV": -1.4}, "Si 3p": {"electrons_per_atom": 2.9, "centre_eV": -3.69, "lower_mark_eV": -6.3, "upper_mark_eV": -1.3}}, "states_at_the_fermi_level_per_eV_per_atom": 0.44, "mean_states_per_eV_per_atom_in_ranges_from_the_fermi_level": {"−1.5 to 0 eV": 0.71, "−0.3 to 0 eV": 0.55, "0 to 0.3 eV": 0.47, "0 to 1.5 eV": 0.51}, "shares_at_the_fermi_level_percent": {"Fe 3d": 47, "Y 4d": 19, "Si 3p": 12, "Rh 4d": 11, "the rest": 10}, "states_at_the_fermi_level_per_eV_per_atom_of_its_element": {"Y 4d": 0.42, "Fe 3d": 1.04, "Rh 4d": 0.24, "Si 3p": 0.13}}, "ground_state": {"method": "r²SCAN", "program": "our DFT code", "energy_above_hull_meV_per_atom": 29, "magnetic_order": "antiferromagnetic"}, "notes_on_the_results": {"notes": ["Within 1.5 eV of the Fermi level the density of states, per eV and atom and averaged over about 0.1 eV, is highest (0.84) at −0.80 eV. Within 1.5 eV of the Fermi level it is lowest (0.42) at +0.80 eV."]}, "run_times": {"this_property": ["Our DFT code, r²SCAN single point with density of states (10 atoms, 10×10×10 k-mesh, 18×18×18 k-mesh for the density of states, spin-polarised): 8.5 min on 16 vCPUs (AMD EPYC)."]}}